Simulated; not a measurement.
{"formula": "ScMg2Au", "space_group": "Cmcm", "property": "orbital make-up of the electronic states", "method": {"name": "r²SCAN, with Löwdin's projections of the states", "program": "our DFT code", "known_error": "In our tests on 61 crystals, our DFT code and VASP agreed within 0.05 eV on a centre and 1 point on a share nine times in ten, but another choice of orbitals often changes a share by 10 to 60% of itself, and typically moves a centre by 0.1 eV, or by 0.3 for an early metal's d and 0.7 for a metal's p."}, "notes": ["Our DFT code projects the states on free atoms' orbitals, made orthogonal by Löwdin's method, and our own script averages over energy, so counts and shares are approximate.", "A shell's centre is the mean energy of the middle 80% of its filled states, over all its element's atoms, and its marks are the means around their 10% and 90% points. Its count includes its share of the bonds, so a formally empty shell has one too.", "Energies are from the Fermi level, and states are counted down to −12 eV, or −17 for Sc 3d. A shell may have gaps between its marks, so its centre is a mean and needn't be a level. Weight in a distant band can pull a mark far out, and the centre too.", "Densities of states are of both spins, and are converged to about 5%, except beside narrow peaks and in dips. Those at the Fermi level are averaged over about 0.1 eV, so beside a steep edge they take in its tail.", "The d shell of Sc is wide enough to take in part of the neighbours' states, so its weight in the filled states and at the Fermi level can be too high.", "These states are calculated without spin–orbit coupling, which would split Au 5d."], "caution": "Some of these results are doubtful; see the notes after them.", "structure": {"cell": {"a": 3.915, "b": 10.204, "c": 8.375}, "sites": [["Sc", "4c", 0, 0.0558, 0.25], ["Mg", "8f", 0, 0.3585, 0.0518], ["Au", "4c", 0, 0.7582, 0.25]], "relaxed_in": "r²SCAN", "starting_structure": "a calculated one from the Alexandria database"}, "values": {"filled_shells": {"Sc 3d": {"electrons_per_atom": 2.0, "centre_eV": -1.46, "lower_mark_eV": -5.0, "upper_mark_eV": -0.1}, "Au 5d": {"electrons_per_atom": 9.7, "centre_eV": -5.38, "lower_mark_eV": -5.7, "upper_mark_eV": -4.9}}, "states_at_the_fermi_level_per_eV_per_atom": 0.63, "mean_states_per_eV_per_atom_in_ranges_from_the_fermi_level": {"−1.5 to 0 eV": 0.51, "−0.3 to 0 eV": 0.67, "0 to 0.3 eV": 0.64, "0 to 1.5 eV": 0.9}, "shares_at_the_fermi_level_percent": {"Sc 3d": 56, "Au 5d": 2, "the rest": 42}, "states_at_the_fermi_level_per_eV_per_atom_of_its_element": {"Sc 3d": 1.41, "Au 5d": 0.049}}, "ground_state": {"method": "r²SCAN", "program": "our DFT code", "energy_above_hull_meV_per_atom": 40, "magnetic_order": "none"}, "notes_on_the_results": {"notes": ["Within 1.5 eV of the Fermi level the density of states, per eV and atom and averaged over about 0.1 eV, is highest (1.46) at +1.30 eV. Within 1.5 eV of the Fermi level it is lowest (0.36) at the lower end of that range.", "The rest of the states lies in shells that aren't named, such as most elements' outer s, or in no orbital, as between the atoms. At the Fermi level it is so large that the named shells are a poor description. Most metals' empty p shells aren't projected on, so their neighbours' counts and shares take in part of that weight."]}, "run_times": {"this_property": ["Our DFT code, r²SCAN single point with density of states (8 atoms, 500 k-points, 2,592-point k-mesh for the density of states): 13 s on 16 vCPUs (AMD EPYC)."]}}